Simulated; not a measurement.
{"formula": "CaPtGa", "space_group": "P6_3/mmc", "property": "electric field gradients and quadrupole couplings", "method": {"name": "r²SCAN", "program": "dft", "known_error": "These runs use's own PAW data, which differ from the ground state's."}, "notes": ["The gradients are for atoms at rest. Vzz is the tensor's principal value of largest size. A coupling is the size of eQVzz/h, for the isotope's tabulated quadrupole moment Q (Stone, IAEA, INDC(NDS)-0833, 2021).", "Spin–orbit coupling is left out, which can move the gradients at and beside Pt. In our tests it moved some heavy elements' by next to nothing, and Bi's in Bi₂Se₃ by over half.", "We haven't compared a gradient at Pt with measurement, so the known error doesn't cover it."], "caution": "Some of these results are doubtful; see the notes after them.", "structure": {"cell": {"a": 4.328, "c": 7.784}, "sites": [["Ca", "2a", 0, 0, 0], ["Pt", "2c", "1/3", "2/3", 0.25], ["Ga", "2d", "1/3", "2/3", 0.75]], "relaxed_in": "r²SCAN", "starting_structure": "a calculated one from the Open Quantum Materials Database"}, "values": {"sites": {"Ca": {"Vzz_1e21_V_per_m2": -1.53, "asymmetry": 0.0, "isotope": "43Ca", "quadrupole_coupling_size_MHz": 1.51, "highest_NQR_line_MHz": 0.323}, "Pt": {"Vzz_1e21_V_per_m2": 25.7, "asymmetry": 0.0, "Vzz_axis": "along c"}, "Ga": {"Vzz_1e21_V_per_m2": 15.9, "asymmetry": 0.0, "isotope": "69Ga", "quadrupole_coupling_size_MHz": 65.6, "highest_NQR_line_MHz": 32.8}}}, "ground_state": {"method": "r²SCAN", "program": "dft", "energy_above_hull_meV_per_atom": 59, "magnetic_order": "none"}, "notes_on_the_results": {"notes": ["By Löwdin's projections in the DFT code, Pt's d orbitals hold 9.10 electrons, and dxy + dx²−y² − (dxz + dyz)/2 − dz² is −0.13, with z along the axis of Vzz. These counts move charge from anions to cations, so they compare only between sites with like neighbours, and to about 0.03 electron. A positive imbalance makes Vzz more positive, but uneven p orbitals, which aren't counted, often outweigh it.", "The gradient at Pt is what is left of large parts that cancel.", "At Ca and Ga, a coarser mesh of k-points may change the gradient by up to a quarter, or by 0.04 × 10²¹ V/m² where it is small.", "The remaining notes are on the crystal's structure and ground state.", "The crystal lies 59 meV per atom above another structure of this formula, a measured one (COD 1527281) in space group Pnma."]}, "run_times": {"this_property": ["r²SCAN single point with electric field gradients (6 atoms, 3,971 k-points): 26 s on 4 vCPUs (Intel Xeon).", "r²SCAN single point with electric field gradients on a coarser k-mesh as a check (6 atoms, 1,800 k-points): 27 s on 4 vCPUs (Intel Xeon).", "r²SCAN single point (6 atoms, 1,008 k-points): 20 s on 4 vCPUs (Intel Xeon).", "Together these used 4.9 vCPU-minutes."]}}